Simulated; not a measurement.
{"formula": "RbYZnSe3", "space_group": "Cmcm", "property": "Bader charges", "method": {"name": "r²SCAN+rVV10, with Bader's analysis of the density", "program": "our DFT code", "known_error": "In our tests on over 100 crystals, our DFT code's and VASP's mean charges of an element differed by 0.01 e in the median, and by about 0.3 e at most, in perchlorates, where our DFT code's match a calculation with all the electrons."}, "notes": ["A Bader charge is not an oxidation state: in a salt it's usually smaller, and in an alloy it also counts how the atoms share the space.", "Our own script averages the atoms' charges, and gives any maximum of the density on a bond between two like atoms of a non-metal or metalloid to those atoms.", "The remaining notes are on the crystal's structure and ground state.", "The gap in r²SCAN+rVV10 is typically 20 to 30% too narrow, by our tests."], "structure": {"cell": {"a": 4.117, "b": 15.002, "c": 10.884}, "sites": [["Rb", "4c", 0, 0.2565, 0.25], ["Y", "4a", 0, 0, 0], ["Zn", "4c", 0, 0.5398, 0.25], ["Se", "4c", 0, 0.9399, 0.25], ["Se", "8f", 0, 0.3749, 0.5609]], "relaxed_in": "r²SCAN+rVV10", "starting_structure": "a calculated one from the Alexandria database"}, "values": {"mean_charges_e": {"Rb": 0.82, "Y": 1.97, "Zn": 0.72, "Se": -1.17}, "mean_basin_volumes_Å3": {"Rb": 28.0, "Y": 14.9, "Zn": 14.2, "Se": 37.0}}, "ground_state": {"method": "r²SCAN+rVV10", "program": "our DFT code", "energy_above_hull_meV_per_atom": 0, "magnetic_order": "none"}, "run_times": {"this_property": ["Our DFT code, r²SCAN+rVV10 single point with Bader charges (12 atoms, 120 k-points): 78 s on 4 vCPUs (Intel Xeon)."]}}